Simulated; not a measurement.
{"material": "amorphous Zr₄₇Ti₃₁Hf₁₁Mg₁₁ oxide", "nominal_atomic_percent": {"Hf": 3.81, "Mg": 3.81, "O": 65.4, "Ti": 10.73, "Zr": 16.26}, "how_its_cells_were_made": "The learned potential PET-MAD-S 1.6 cooled 6 melts of about 102 atoms (starting temperature 3500 to 3900 K) at 77 to 240 K/ps, with its pressure corrected to DFT's, to 45% of their starting temperature, and then to 300 K in a few ps. VASP, in r²SCAN+rVV10 without spin, then relaxed each glass's atoms and volume at 0 K. Springs kept the hot anions from pairing. So fast a quench leaves more disorder than a real glass has, and the composition may really crystallise or unmix.", "cells": 6, "density": {"method": "The volume that VASP's r²SCAN+rVV10 gave after the learned potential's quench.", "known_error": "It was 4% from the measured density (root mean square) in 45 oxide glasses and dense films.", "g_per_cm3": 5.35}, "thermal_conductivity": {"method": "Calculated by the harmonic theory of Allen and Feldman, in r²SCAN+rVV10 without spin, by our plane-wave PAW DFT code. That relaxed each cell's atoms again at its volume, to 0.003 eV/Å, and found its force constants by perturbation theory, at 500 eV and Γ. They were interpolated to 4×4×4 wavevectors, with the long-ranged forces of the Born charges. A mode's diffusivity sums its couplings to the others by the heat flux, and we gave that sum's delta function a Gaussian's standard deviation of 1.1 to 1.2 meV, which is four spacings of the lower half of the modes. The modes have Bose–Einstein statistics, and the structure is frozen at every temperature. Anharmonicity, the long free paths of sound waves, any electrons' heat and a film's interfaces are left out.", "known_error": "It usually reads low, and it failed its check on films. For about 55 bulk oxide glasses at room temperature, it gave a median 0.8 of the measured value, and 0.65 to 1.1 for eight in ten. About a quarter of those were measured as diffusivities, which we multiplied by our own heat capacities. For 19 oxide and nitride films the median was 0.8 too, but that range was 0.5 to 1.6, and it predicted the changes between one laboratory's films no better than assuming none. In–Zn and In–Ga–Zn oxides read 0.45 to 0.75, and no oxide of Hf or Zr could be checked. Other temperatures are nearly unchecked, and the cold values can be much lower still, as Si₃N₄'s was at 100 K.", "numerical_tests": "In tests on three to fourteen oxide cells each, other k-points, a higher cutoff or HSE06 moved the value at 300 K by under 2%. Twice the atoms moved Al₂O₃'s by 2%, and SiO₂'s by −1 ± 8%. VASP's force constants, with our own sum, agreed within 3% in two cells.", "cautions": ["Some of these results are doubtful; see the notes after them."], "at_300_k_w_per_m_k": 1.07, "its_standard_error_over_the_cells": 0.02, "by_cell_at_300_k_w_per_m_k": {"1": 1.06, "2": 1.05, "3": 1.04, "4": 1.18, "5": 1.06, "6": 1.03}, "thermal_diffusivity_at_300_k_mm2_per_s": 0.41, "by_temperature_w_per_m_k": {"100 K": 0.482, "150 K": 0.708, "200 K": 0.872, "250 K": 0.989, "300 K": 1.07, "400 K": 1.17, "500 K": 1.23, "600 K": 1.26}, "notes_on_the_results": {"cautions": ["In cell 4, the Bragg reflections are near or over our limit for a glass, so there may be some crystalline order."]}}, "minimum_thermal_conductivity": {"method": "Cahill and Pohl's formula, for comparison, with the speeds of sound from Voigt's averages of VASP's r²SCAN+rVV10 elastic constants. For those a learned potential proposed how the ions follow a strain.", "known_error": "For about 75 oxides and nitrides, the value at 300 K was a median 1.0 times the measured one, and 0.7 to 1.6 for eight in ten. Such cells' Young's moduli average about a fifth under the measured ones, so the speeds are probably a tenth low.", "longitudinal_and_transverse_speeds_km_per_s": [6.1, 3.12], "at_300_k_w_per_m_k": 1.1, "at_high_temperature_w_per_m_k": 1.3}, "thermodynamics": {"method": "Our harmonic sums over the same r²SCAN+rVV10 modes of our DFT code, at constant volume.", "known_error": "They weren't checked against measurements. They leave out anharmonicity, expansion, the glass transition and the configurational entropy.", "heat_capacity_j_per_g_k": {"100 K": 0.18, "150 K": 0.29, "200 K": 0.377, "250 K": 0.441, "300 K": 0.488, "400 K": 0.548, "500 K": 0.581, "600 K": 0.602}, "vibrational_entropy_at_300_k_j_per_k_and_mole_of_atoms": 18.1, "zero_point_energy_mev_per_atom": 70.8}, "vibrations": {"method": "Our sums over the same harmonic r²SCAN+rVV10 modes and Allen–Feldman diffusivities of our DFT code, with the cells pooled. A participation ratio is 1 where all atoms share a mode's energy equally.", "known_error": "They weren't checked against measurements. In four cells of various glasses, VASP's wavenumbers agreed within about 5 cm⁻¹ (root mean square). So small a cell describes the lowest band poorly, and overstates a localised mode's participation ratio.", "columns": ["per cent of the modes", "their mean diffusivity in mm²/s", "per cent of the conductivity at 300 K", "their mean participation ratio at Γ", "per cent of the infrared intensity at Γ, by the Born charges of every cell"], "by_wavenumber_per_cm": {"0 to 50": [1.0, 1.213, 4.1, 0.18, 0.1], "50 to 100": [4.9, 0.643, 10.1, 0.25, 0.8], "100 to 150": [7.8, 0.494, 12.3, 0.3, 1.7], "150 to 200": [8.6, 0.469, 12.4, 0.37, 3.4], "200 to 250": [8.8, 0.432, 11.3, 0.43, 6.9], "250 to 300": [8.7, 0.399, 9.9, 0.46, 10.4], "300 to 350": [8.4, 0.376, 8.5, 0.46, 13.5], "350 to 400": [8.1, 0.354, 7.2, 0.45, 13.0], "400 to 450": [8.0, 0.343, 6.4, 0.43, 12.7], "450 to 500": [7.6, 0.329, 5.4, 0.39, 10.6], "500 to 550": [6.8, 0.296, 4.0, 0.35, 8.8], "550 to 600": [5.5, 0.275, 2.8, 0.32, 5.8], "600 to 650": [4.0, 0.273, 1.8, 0.29, 4.3], "650 to 700": [3.0, 0.288, 1.3, 0.3, 2.1], "700 to 750": [3.4, 0.3, 1.4, 0.26, 2.0], "750 to 800": [2.7, 0.238, 0.7, 0.21, 1.3], "800 to 850": [1.8, 0.199, 0.4, 0.11, 1.7], "850 to 900": [0.6, 0.17, 0.1, 0.07, 0.5], "900 to 950": [0.1, 0.155, 0.0, 0.02, 0.3], "950 to 1000": [0.1, 0.086, 0.0, 0.02, 0.1]}}, "dielectric_response": {"method": "Perturbation theory in r²SCAN+rVV10 by our DFT code, on a shifted 2×2×2 mesh, with the ions' part from the harmonic modes at Γ. One soft mode can dominate that part in a cell, so these are medians over every cell.", "known_error": "These weren't themselves checked against measurements. In 356 oxide cells both constants were a median 2% above those of a method in VASP, whose static constant erred by about 25% against measured oxides. That one was 1.6 to 1.8 times too high for five of nine films with much La or Zr, and only 0.4 to 0.6 of the four highest measured constants, those of Nb₂O₅, SrTa₂O₆, LaLuO₃ and a bismuth borate.", "electronic_dielectric_constant": 4.77, "static_dielectric_constant": 25.6, "mean_born_charges_e": {"Hf": 5.18, "Mg": 2.28, "O": -2.54, "Ti": 4.85, "Zr": 5.3}}, "notes_on_the_results": {"remarks": ["1 of the 6 melts showed Bragg peaks at first, and ended amorphous only when cooled again, faster."]}, "run_times": ["r²SCAN+rVV10 relaxation, perturbation theory with a field and Allen–Feldman sums in our DFT code, 6 runs (99 to 104 atoms): 539 to 671 s each on 16 vCPUs (AMD EPYC)."]}